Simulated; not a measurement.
{"formula": "Ca2Si8PoO20", "space_group": "I422", "property": "electric field gradients and quadrupole couplings", "method": {"name": "r²SCAN", "program": "dft", "known_error": "In our tests on 74 crystals, 83 quadrupole couplings of various elements lay typically 10% from the measured ones, and within 25% four times in five, though small ones can be far off."}, "notes": ["The gradients are for atoms at rest. Vzz is the tensor's principal value of largest size. A coupling is the size of eQVzz/h, for the isotope's tabulated quadrupole moment Q (Stone, IAEA, INDC(NDS)-0833, 2021). A site's number counts its element's sites in the structure's order.", "Spin–orbit coupling is left out, which can move the gradients at and beside Po. In our tests it moved some heavy elements' by next to nothing, and Bi's in Bi₂Se₃ by over half.", "We haven't compared a gradient at Po with measurement, so the known error doesn't cover it.", "The remaining notes are on the crystal's structure and ground state.", "Nearly all the compounds of Po from which the hull is built are copies of like elements' compounds, so a missing competing phase is likelier than usual.", "Without spin–orbit coupling, the gap in r²SCAN of a compound of Pb, Bi or Po can be far wider than the real one, as it is in PbTe and Bi₂Te₃.", "With spin–orbit coupling a gap in r²SCAN is usually too narrow, so it needn't be nearer the real one than the gap without."], "structure": {"cell": {"a": 7.382, "c": 14.912}, "sites": [["Ca", "4c", 0, 0.5, 0], ["Si", "16k", 0.1745, 0.2474, 0.6458], ["Po", "2a", 0, 0, 0], ["O", "8j", 0.209, 0.709, 0.25], ["O", "16k", 0.0443, 0.2501, 0.3761], ["O", "16k", 0.1023, 0.2496, 0.9203]], "relaxed_in": "r²SCAN", "starting_structure": "a guess, made by putting other elements into another crystal's structure, with its cell estimated from like compounds, by learned potentials and a fit to DFT's volumes"}, "values": {"sites": {"Ca": {"Vzz_1e21_V_per_m2": -5.48, "asymmetry": 0.7, "isotope": "43Ca", "quadrupole_coupling_size_MHz": 5.41, "highest_NQR_line_MHz": 1.1}, "Si": {"Vzz_1e21_V_per_m2": -3.02, "asymmetry": 0.51}, "Po": {"Vzz_1e21_V_per_m2": 2.32, "asymmetry": 0.0}, "O1": {"Vzz_1e21_V_per_m2": 9.85, "asymmetry": 0.04, "Vzz_axis": "towards a neighbouring Si", "isotope": "17O", "quadrupole_coupling_size_MHz": 6.1, "highest_NQR_line_MHz": 1.83}, "O2": {"Vzz_1e21_V_per_m2": 8.7, "asymmetry": 0.36, "Vzz_axis": "at right angles to c", "isotope": "17O", "quadrupole_coupling_size_MHz": 5.38, "highest_NQR_line_MHz": 1.58}, "O3": {"Vzz_1e21_V_per_m2": 6.75, "asymmetry": 0.29, "Vzz_axis": "at 12° to its shortest bond (to Si)", "isotope": "17O", "quadrupole_coupling_size_MHz": 4.18, "highest_NQR_line_MHz": 1.23}}}, "ground_state": {"method": "r²SCAN", "program": "dft", "energy_above_hull_meV_per_atom": 16, "magnetic_order": "none"}, "notes_on_the_results": {"notes": ["By Löwdin's projections, O1's p orbital along the axis of Vzz holds 1.59 electrons, and the two across it 1.82 each on average; O2's p orbital along the axis of Vzz holds 1.59 electrons, and the two across it 1.81 each on average; O3's p orbital along the axis of Vzz holds 1.61 electrons, and the two across it 1.78 each on average. These counts move charge from anions to cations, so they compare only between sites with like neighbours, and to about 0.03 electron. In our tests such counts followed large changes of a gradient, but not always those of about 10%."]}, "run_times": {"this_property": ["r²SCAN single point with electric field gradients (31 atoms, 5×5×5 k-mesh): 21 s on 16 vCPUs (Intel Xeon).", "r²SCAN single point (31 atoms, 5×5×5 k-mesh): 20 s on 16 vCPUs (Intel Xeon).", "Together these used 11 vCPU-minutes."]}}